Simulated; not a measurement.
{"formula": "VRuAs", "space_group": "F-43m", "property": "spin–orbit splittings at the band edges", "method": {"name": "r²SCAN with spin–orbit coupling", "program": "dft", "known_error": "In our tests on 11 semiconductors with no atom heavier than tellurium, r²SCAN's split-off energies were typically 5% under the measured ones (in Carrier and Wei, arXiv:cond-mat/0403409), while its gaps are usually too narrow, and its spin splittings have had only one test against measurement (Sakano et al., arXiv:1205.3005)."}, "notes": ["The bands, and so the gap, were made self-consistent with spin–orbit coupling, with no atom moved."], "caution": "The crystal's structure or ground state is in some doubt; see the notes after the results.", "values": {"r²SCAN_gap_without_the_coupling_eV": 0.44, "r²SCAN_gap_with_the_coupling_eV": 0.43, "valence_top_at": "L", "conduction_bottom_at": "X", "valence_spin_splitting_meV": 0, "valence_spin_splitting_coefficient_α_eV_Å": "under 0.05", "conduction_spin_splitting_meV": 0, "conduction_spin_splitting_coefficient_α_eV_Å": "under 0.05"}, "structure": {"cell": {"a": 5.75}, "sites": [["V", "4a", 0, 0, 0], ["Ru", "4c", 0.25, 0.25, 0.25], ["As", "4b", 0.5, 0.5, 0.5]], "relaxed_in": "r²SCAN", "starting_structure": "a calculated one from the Open Quantum Materials Database"}, "ground_state": {"method": "r²SCAN", "program": "dft", "energy_above_hull_meV_per_atom": 0, "magnetic_order": "none"}, "notes_on_the_results": {"notes": ["Without the coupling, neither edge is a threefold level that lies clear of the other bands, so no split-off energy is given.", "Spins at the valence edge: the band's two branches lie within 1 meV of each other. Near L they have no splitting that is linear in k, or one with a coefficient under 0.05 eV Å.", "Spins at the conduction edge: the band's two branches lie within 1 meV of each other. Near X they have no splitting that is linear in k, or one with a coefficient under 0.05 eV Å.", "The remaining notes are on the crystal's structure and ground state.", "Learned potentials relaxed some other structures of this formula and put them higher, and DFT didn't calculate them, so one may still be lower.", "In r²SCAN, a gap as narrow as this crystal's is often half the real one, or less."]}, "run_times": {"this_property": ["r²SCAN+SOC single point with band energies (3 atoms, 7×7×7 k-mesh, with a search for the band edges over many further k-points): 10 s on 4 vCPUs (AMD EPYC)."]}}